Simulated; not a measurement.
{"what": "the O 1s, Zr 3d and Hf 4f XPS lines at a defect", "defect": "a vacancy of O", "passivant": "H", "place": "0.7 Å into the orthorhombic Hf₀.₅Zr₀.₅O₂ from interface 1, orthorhombic Hf₀.₅Zr₀.₅O₂(100) under amorphous SiO₂", "stack": "orthorhombic Hf₀.₅Zr₀.₅O₂(100) on amorphous SiO₂", "series": ["XPS lines: the passivants of one O vacancy (at O137, a vacancy of O) in a stack of orthorhombic Hf₀.₅Zr₀.₅O₂(100) on amorphous SiO₂, by the passivant"], "model": "The clean cell has 261 atoms and is 11.3 × 11.3 Å in the plane. It repeats 13 Å of orthorhombic Hf₀.₅Zr₀.₅O₂ and 13 Å of amorphous SiO₂, with no vacuum. The periodic stack has 13 Å of orthorhombic Hf₀.₅Zr₀.₅O₂(100), at its own lattice, and 13 Å of amorphous SiO₂, with two abrupt interfaces and no hydrogen. The crystal's longest axis is normal to the interfaces, so it is polarised along them, and not across them. The glass was melted and quenched between the crystal's faces, with springs to keep the crystal whole, on the learned potential NEP89, and then annealed on the learned potential PET-MAD, while a restraint kept the layers from polarising along the normal. This one was chosen from 8 that r²SCAN relaxed, by their energies, gaps, built-in fields and odd coordinations. It was made with Hf, of which Zr then replaced half, in an ordered pattern. r²SCAN aged it by keeping whichever of 252 local disturbances lowered it, and relaxed its atoms and its period. It is one model of many possible local structures.", "method": "XPS binding energies by ΔSCF in VASP 6.6.1, with plane waves to 420 eV and PAW potentials, in the screened hybrid HSE06, the meta-GGA r²SCAN and the GGA PBEsol, each self-consistent. A binding energy is the total energy with one core electron taken from one atom, less the ground state's, with the atoms held. The valence electrons relax about the hole. The hole is spherical and has no spin, and the other core electrons are frozen, so there are no multiplets, spin–orbit splittings, satellites or widths. The structures were relaxed beforehand in our DFT code's HSE06. The runs have the one k-point (¼, ¼, ¼). The electron leaves the cell, and the hole's periodic images are removed by this study's own solution of Komsa and Pasquarello's model, with the layers' calculated optical permittivities. That leaves a lone hole at its nearest interface, with the thick layer on each side going on for ever, and with any layer of under 8.5 Å between them as it is. No layer has free carriers. The defect has the lowest form that a search found near its site, from starts that were built by rule or proposed by learned potentials. It's named as it was built, and its bonds show what it became. Only a few of the added and near atoms have a hole. Most near ones were picked for a bond to an added atom or for the largest change of their potential in our DFT code, so they aren't typical. Each charge has the spin that a search for lower electronic states found in our DFT code, and keeps it with the hole. Of the charges that stayed at the defect, those given are up to three that HSE06 has lowest as the Fermi level crosses the gap of orthorhombic Hf₀.₅Zr₀.₅O₂, with the one at its top, and the neutral one of a bare O vacancy. None under −4 was tried, and those over +4 only for some impurities and added protons. The defect's own images are removed by that model too, with static permittivities, and its cell is lined up with the clean stack at the far atoms. The PAW files are H, Hf_sv_GW, O, Si_GW and Zr_sv. VASP's warning from BRMIX comes once, as a charged cell's run starts from neutral atoms' densities, and is harmless there. Where mixing didn't settle, a run went on by direct minimisation, and any error from FEXCP is that first try's.", "known_errors": "Against measurements, this study's HSE06 values (r²SCAN's at metals) were off on average by 0.32 eV (28.4%) in 55 shifts of atoms at interfaces or defects (with the right sign in 50 of the 51 of 0.3 eV or more), 0.33 eV (12.1%) in 16 shifts between layers (with the right sign in 16 of the 16 of 0.3 eV or more) and 0.42 eV (42% of a typical shift of 1 eV) in 38 lines counted from another element's or from a metal's Fermi level. Our marks are 25% with nine right signs in ten for each of the first two groups, and 0.5 eV for the third. By those, the first misses. Without GeO₂'s values, whose miss led us to change Ge's PAW file, the first group was 0.29 eV (26.6%) off, and the first misses. 49 more measured values have no calculated one. A measured peak's assignment to a bonding is itself often inferred, and some were measured on another shell, as Ga's and Ge's 3d. Of the shifts in the first two groups, O's 12 were 0.50 eV (32.1%) off. As a test of the frozen core, HSE06's shifts between gas molecules were set against all-electron ΔSCF in PySCF: O 1s was, on average over 15 shifts, 0.02 eV (1%) off; Zr 3d was, in one shift, 0.09 eV (4%) too large; Hf 4f was, on average over 3 shifts, 0.29 eV (21%) too large. In r²SCAN, a cell of twice the area moved six shifts in three clean stacks by up to 0.04 eV (4% of a shift of 1 eV), and a 4 × 4 mesh of k-points by up to 0.01. A shift between two layers includes this model's interface dipole. Its error can only be judged from the band offsets, which have the functional's own error too. Over this study's defects the size checks average 0.02, 0.03 and 0.07 eV at charges 0, ±1 and ±2 (about 9, 3 and 6% of the initial-state changes), though far-reaching forms have none. At ±3 and ±4, where few have one, the correction for the defect's images averages 0.4 eV (25%). No higher charge has one, so those are the least sure. ", "notes": ["With the defect in charge +3, the passivant has left the vacancy's neighbours, and bonds only to O225; the vacancy has moved or spread from the site that is named; H262 lies 4.1 Å from the site of O137, on which it was put; 7 bonds beyond the defect's own atoms have formed or broken, so the changes include a rearrangement of the stack.", "An unpaired electron splits the lines of the atoms that it lies on, and the values are of the mean.", "No value is given where the hole pulls an empty level under the filled ones, and draws electrons into it, which sudden photoemission need not do. That is so in PBEsol for O225 in charge 0.", "No value is given where the hole moves an electron from one of the defect's orbitals to another, which sudden photoemission need not do. That is so in HSE06, r²SCAN and PBEsol for Hf49 in charge 0."], "conventions": "A shift is positive where the binding energy is higher, and counts from a layer's mean line in the clean stack: O 1s, Zr 3d and Hf 4f from that of the orthorhombic Hf₀.₅Zr₀.₅O₂. A mean line is that of the layer's regular inner atoms, with their mean initial state and the mean screening of up to three of them. A shift's initial-state part is that of the core's Kohn–Sham level in the ground state, and its final-state part is the rest, which comes from how the hole is screened. Each binding energy is calculated as a difference from the same line in a gas, and put on an absolute scale by the measured O 1s at 539.9 eV in H₂O (as given in Huang, J. Chem. Theory Comput., 20, 7990, 2024). A shift uses no measured value. The valence edge of orthorhombic Hf₀.₅Zr₀.₅O₂ is its bulk's, at the layer's middle in the clean stack, in each functional's own bands, and a crystal's includes spin–orbit coupling. Its distance from this cell's last filled level is our DFT code's, with r²SCAN's for PBEsol. A measurement from the Fermi level is higher by that level's height over the edge. An IAO charge is an atom's charge in our DFT code's intrinsic atomic orbitals, in HSE06, without the hole. Atoms keep their numbers in the clean stack. A depth counts from the plane that divides two layers, which an interface's own atoms can lie on either side of. Interface 1 is orthorhombic Hf₀.₅Zr₀.₅O₂(100) under amorphous SiO₂. Interface 2 is orthorhombic Hf₀.₅Zr₀.₅O₂(100) over amorphous SiO₂. Added atoms follow the last. A change is an atom's binding energy with the defect, less its own in the clean stack. Places in Å count from the defect's centre, with z across the layers.", "mean_lines_of_the_clean_stack": [{"line": "Hf 4f", "layer": "orthorhombic Hf₀.₅Zr₀.₅O₂", "inner_atoms": 15, "of_which_a_hole_counts_in_the_mean": 3, "shift_eV": "the zero", "Hf 4f binding energy from the valence edge of orthorhombic Hf₀.₅Zr₀.₅O₂, less that of gaseous HfF₄ from the vacuum, eV": {"HSE06": -11.66, "r²SCAN": -10.88, "PBEsol": -10.62}, "standard_deviation_of_their_initial_state_shifts_in_PBEsol_eV": 0.1, "slope_of_the_layer's_initial_state_shifts_along_z_in_PBEsol_eV_per_nm": 0.14, "part of the line that is screening by the other layers, in the continuum model, eV": 0.06}, {"line": "Zr 3d", "layer": "orthorhombic Hf₀.₅Zr₀.₅O₂", "inner_atoms": 15, "of_which_a_hole_counts_in_the_mean": 3, "shift_eV": "the zero", "Zr 3d binding energy from the valence edge of orthorhombic Hf₀.₅Zr₀.₅O₂, less that of gaseous ZrF₄ from the vacuum, eV": {"HSE06": -11.93, "r²SCAN": -11.14, "PBEsol": -10.85}, "standard_deviation_of_their_initial_state_shifts_in_PBEsol_eV": 0.07, "slope_of_the_layer's_initial_state_shifts_along_z_in_PBEsol_eV_per_nm": 0.14, "part of the line that is screening by the other layers, in the continuum model, eV": 0.05}, {"line": "O 1s", "layer": "orthorhombic Hf₀.₅Zr₀.₅O₂", "inner_atoms": 46, "of_which_a_hole_counts_in_the_mean": 3, "shift_eV": "the zero", "O 1s binding energy from the valence edge of orthorhombic Hf₀.₅Zr₀.₅O₂, eV": {"HSE06": 527.29, "r²SCAN": 527.99, "PBEsol": 528.4}, "standard_deviation_of_their_initial_state_shifts_in_PBEsol_eV": 0.2, "slope_of_the_layer's_initial_state_shifts_along_z_in_PBEsol_eV_per_nm": 0.14, "part of the line that is screening by the other layers, in the continuum model, eV": 0.05}, {"line": "O 1s", "layer": "amorphous SiO₂", "inner_atoms": 40, "of_which_a_hole_counts_in_the_mean": 3, "shift_eV": {"HSE06": 1.84, "r²SCAN": 1.93, "PBEsol": 1.84}, "O 1s binding energy from the valence edge of orthorhombic Hf₀.₅Zr₀.₅O₂, eV": {"HSE06": 529.13, "r²SCAN": 529.92, "PBEsol": 530.24}, "standard_deviation_of_their_initial_state_shifts_in_PBEsol_eV": 0.16, "slope_of_the_layer's_initial_state_shifts_along_z_in_PBEsol_eV_per_nm": -0.28, "part of the line that is screening by the other layers, in the continuum model, eV": -0.11}], "the_same_atoms_in_the_clean_stack": [{"atom": "O225", "place": "at interface 1", "bonds_angstrom": {"Si177": 1.631, "Hf46": 2.125, "Zr45": 2.292}, "bond_angles_degrees": [92, 101, 131], "iao_charge": -0.86, "O 1s shift, eV": {"HSE06": 0.46, "r²SCAN": 0.49, "PBEsol": 0.46}, "parts_of_PBEsol's_shift_eV": {"initial_state": -0.21, "final_state": 0.67}}, {"atom": "Zr45", "place": "1.5 Å into the orthorhombic Hf₀.₅Zr₀.₅O₂ from interface 1", "bonds_angstrom": {"O137": 1.933, "O100": 2.097, "O117": 2.146, "O127": 2.158, "O134": 2.162, "O101": 2.255, "O225": 2.292}, "iao_charge": 1.57, "Zr 3d shift, eV": {"HSE06": -0.36, "r²SCAN": -0.33, "PBEsol": -0.31}, "parts_of_PBEsol's_shift_eV": {"initial_state": -0.43, "final_state": 0.12}}, {"atom": "Hf49", "place": "0.7 Å into the orthorhombic Hf₀.₅Zr₀.₅O₂ from interface 1", "bonds_angstrom": {"O137": 1.983, "O229": 2.004, "O126": 2.096, "O132": 2.162, "O115": 2.263, "O205": 2.331}, "iao_charge": 1.63, "Hf 4f shift, eV": {"HSE06": 0.27, "r²SCAN": 0.26, "PBEsol": 0.25}, "parts_of_PBEsol's_shift_eV": {"initial_state": 0.08, "final_state": 0.17}}], "with_the_defect": [{"charge": "+3", "net_spin_moment_mu_B": 0, "Fermi levels at which our DFT code's HSE06 has it lowest of the charges that stayed at the defect, in eV over the valence edge of orthorhombic Hf₀.₅Zr₀.₅O₂ where that layer comes nearest, in a gap of 5.57 eV": [0.0, 3.43], "place": "1.4 Å into the amorphous SiO₂ from interface 1", "new_bonds_angstrom": {"Zr45–O244": 2.04, "Hf49–O106": 2.47, "Hf49–O244": 2.4, "Si177–O199": 1.92, "Si177–O243": 1.66, "O225–H262": 0.98}, "broken_bonds_angstrom": {"Zr45–O225": 3.04, "Si177–O244": 4.04}, "atoms_with_a_hole": [{"atom": "O225", "which": "bonded to the added H", "place": "0.6 Å into the amorphous SiO₂ from interface 1", "bonds_angstrom": {"H262": 0.976, "Si177": 1.816, "Hf46": 2.198}, "bond_angles_degrees": [101, 122, 122], "iao_charge": -0.78, "O 1s shift, eV": {"HSE06": 2.61, "r²SCAN": 2.61, "PBEsol": 2.42}, "parts_of_PBEsol's_shift_eV": {"initial_state": 1.33, "final_state": 1.09}, "change_eV": {"HSE06": 2.15, "r²SCAN": 2.12, "PBEsol": 1.96}, "parts_of_PBEsol's_change_eV": {"initial_state": 1.55, "final_state": 0.41}}, {"atom": "Zr45", "which": "3.8 Å from the defect's centre", "place": "1.4 Å into the orthorhombic Hf₀.₅Zr₀.₅O₂ from interface 1", "bonds_angstrom": {"O127": 2.037, "O100": 2.038, "O244": 2.044, "O117": 2.089, "O134": 2.094, "O101": 2.281}, "iao_charge": 1.66, "Zr 3d shift, eV": {"HSE06": 0.96, "r²SCAN": 0.91, "PBEsol": 0.82}, "parts_of_PBEsol's_shift_eV": {"initial_state": 0.72, "final_state": 0.1}, "change_eV": {"HSE06": 1.32, "r²SCAN": 1.23, "PBEsol": 1.13}, "parts_of_PBEsol's_change_eV": {"initial_state": 1.15, "final_state": -0.02}}, {"atom": "Hf49", "which": "4.7 Å from the defect's centre", "place": "0.7 Å into the orthorhombic Hf₀.₅Zr₀.₅O₂ from interface 1", "bonds_angstrom": {"O229": 2.044, "O126": 2.075, "O132": 2.079, "O115": 2.19, "O205": 2.32, "O244": 2.4, "O106": 2.47, "O250": 2.661}, "iao_charge": 1.66, "Hf 4f shift, eV": {"HSE06": 1.41, "r²SCAN": 1.34, "PBEsol": 1.25}, "parts_of_PBEsol's_shift_eV": {"initial_state": 1.16, "final_state": 0.09}, "change_eV": {"HSE06": 1.15, "r²SCAN": 1.09, "PBEsol": 1.0}, "parts_of_PBEsol's_change_eV": {"initial_state": 1.08, "final_state": -0.08}}], "near_atoms_angstrom": {"H262": [0.0, 0.0, 0.0], "O225": [-0.43, -0.38, -0.79], "O235": [0.55, 0.69, 1.56], "Si177": [-1.96, -1.36, -0.67], "O233": [0.75, 1.78, -1.6], "O256": [1.51, -1.59, 1.53], "O232": [-2.15, -1.37, 0.91], "Si186": [0.72, -0.61, 2.56], "Hf46": [-0.83, 0.82, -2.58], "Si162": [0.02, 2.17, 1.89], "O243": [-2.54, -0.16, -1.66], "O254": [0.11, 3.1, 0.57], "Si176": [2.44, -2.04, 0.3], "O134": [-1.21, -2.52, -1.59], "O244": [1.92, -2.27, -1.32], "O253": [-0.67, -1.33, 2.97], "O210": [-1.53, 2.01, 2.25], "Zr45": [0.51, -2.48, -2.78], "Hf49": [3.98, -1.3, -2.09]}, "PBEsol's initial-state changes of the near atoms' lines, with no hole, eV": {"O225 1s": 1.55, "O235 1s": 1.01, "Si177 2p": 1.46, "O233 1s": 0.9, "O256 1s": 1.14, "O232 1s": 0.72, "Si186 2p": 1.04, "Hf46 4f": 1.31, "Si162 2p": 0.62, "O243 1s": 1.67, "O254 1s": 0.66, "Si176 2p": 1.02, "O134 1s": 0.99, "O244 1s": 1.39, "O253 1s": 0.71, "O210 1s": 0.57}}, {"charge": "+1", "net_spin_moment_mu_B": 0, "Fermi levels at which our DFT code's HSE06 has it lowest of the charges that stayed at the defect, in eV over the valence edge of orthorhombic Hf₀.₅Zr₀.₅O₂ where that layer comes nearest, in a gap of 5.57 eV": [3.45, 5.23], "place": "0.8 Å into the orthorhombic Hf₀.₅Zr₀.₅O₂ from interface 1", "new_bonds_angstrom": {"Zr45–H262": 2.0, "Hf49–O106": 2.61, "Hf49–H262": 2.04}, "atoms_with_a_hole": [{"atom": "O225", "which": "3.0 Å from the defect's centre", "place": "0.1 Å into the orthorhombic Hf₀.₅Zr₀.₅O₂ from interface 1", "bonds_angstrom": {"Si177": 1.642, "Hf46": 2.156, "Zr45": 2.213}, "bond_angles_degrees": [94, 100, 130], "iao_charge": -0.85, "O 1s shift, eV": {"HSE06": 0.82, "r²SCAN": 0.83, "PBEsol": 0.78}, "parts_of_PBEsol's_shift_eV": {"initial_state": 0.16, "final_state": 0.62}, "change_eV": {"HSE06": 0.36, "r²SCAN": 0.34, "PBEsol": 0.32}, "parts_of_PBEsol's_change_eV": {"initial_state": 0.38, "final_state": -0.06}}, {"atom": "Zr45", "which": "bonded to the added H", "place": "1.6 Å into the orthorhombic Hf₀.₅Zr₀.₅O₂ from interface 1", "bonds_angstrom": {"H262": 2.003, "O100": 2.051, "O117": 2.081, "O127": 2.131, "O134": 2.158, "O101": 2.182, "O225": 2.213}, "iao_charge": 1.55, "Zr 3d shift, eV": {"HSE06": 0.21, "r²SCAN": 0.21, "PBEsol": 0.18}, "parts_of_PBEsol's_shift_eV": {"initial_state": 0.2, "final_state": -0.02}, "change_eV": {"HSE06": 0.57, "r²SCAN": 0.54, "PBEsol": 0.48}, "parts_of_PBEsol's_change_eV": {"initial_state": 0.63, "final_state": -0.15}}, {"atom": "Hf49", "which": "bonded to the added H", "place": "0.8 Å into the orthorhombic Hf₀.₅Zr₀.₅O₂ from interface 1", "bonds_angstrom": {"O229": 1.984, "H262": 2.038, "O126": 2.071, "O132": 2.109, "O115": 2.192, "O205": 2.37, "O106": 2.605, "O250": 2.683}, "iao_charge": 1.58, "Hf 4f shift, eV": {"HSE06": 0.71, "r²SCAN": 0.67, "PBEsol": 0.62}, "parts_of_PBEsol's_shift_eV": {"initial_state": 0.56, "final_state": 0.06}, "change_eV": {"HSE06": 0.44, "r²SCAN": 0.42, "PBEsol": 0.37}, "parts_of_PBEsol's_change_eV": {"initial_state": 0.48, "final_state": -0.11}}], "near_atoms_angstrom": {"H262": [0.0, 0.0, 0.0], "Zr45": [-1.8, 0.38, -0.79], "Hf49": [1.6, 1.26, 0.02], "O229": [0.79, 1.41, 1.83], "O115": [1.96, -0.16, -1.61], "O100": [-0.66, 0.42, -2.49], "O126": [0.33, 2.46, -1.08], "O127": [-1.78, -1.72, -1.17], "O196": [1.07, -2.48, 0.6], "O205": [2.74, -0.6, 0.96], "Si176": [0.0, 0.54, 2.92], "O244": [-1.55, 0.31, 2.54], "O225": [-2.21, 1.95, 0.72], "Si159": [0.38, -2.25, 2.11], "O135": [-1.1, -2.5, 1.56], "O138": [0.66, -0.94, 2.97], "Hf50": [-0.68, -3.12, -0.37]}, "PBEsol's initial-state changes of the near atoms' lines, with no hole, eV": {"Zr45 3d": 0.63, "Hf49 4f": 0.48, "O229 1s": 0.38, "O115 1s": 0.3, "O100 1s": 0.3, "O126 1s": 0.24, "O127 1s": 0.26, "O196 1s": 0.32, "O205 1s": 0.17, "Si176 2p": 0.3, "O244 1s": 0.33, "O225 1s": 0.38, "Si159 2p": 0.24, "O135 1s": 0.28, "O138 1s": 0.3, "Hf50 4f": 0.19}}, {"charge": "0", "net_spin_moment_mu_B": 1, "hirshfeld_spins_in_dft's_HSE06": {"Zr45": 0.61}, "Fermi levels at which our DFT code's HSE06 has it lowest of the charges that stayed at the defect, in eV over the valence edge of orthorhombic Hf₀.₅Zr₀.₅O₂ where that layer comes nearest, in a gap of 5.57 eV": [5.24, 5.57], "place": "0.7 Å into the orthorhombic Hf₀.₅Zr₀.₅O₂ from interface 1", "new_bonds_angstrom": {"Zr45–H262": 2.02, "Hf49–H262": 2.0}, "atoms_with_a_hole": [{"atom": "O225", "which": "3.2 Å from the defect's centre", "place": "at interface 1", "bonds_angstrom": {"Si177": 1.627, "Hf46": 2.093, "Zr45": 2.332}, "bond_angles_degrees": [91, 99, 132], "iao_charge": -0.85, "O 1s shift, eV": {"HSE06": 0.31, "r²SCAN": 0.41}, "change_eV": {"HSE06": -0.15, "r²SCAN": -0.08}}, {"atom": "Zr45", "which": "bonded to the added H", "place": "1.5 Å into the orthorhombic Hf₀.₅Zr₀.₅O₂ from interface 1", "bonds_angstrom": {"H262": 2.02, "O127": 2.148, "O100": 2.149, "O117": 2.165, "O134": 2.171, "O101": 2.232, "O225": 2.332}, "iao_charge": 1.25, "Zr 3d shift, eV": {"HSE06": -1.98, "r²SCAN": -1.69, "PBEsol": -1.34}, "parts_of_PBEsol's_shift_eV": {"initial_state": -0.61, "final_state": -0.73}, "change_eV": {"HSE06": -1.62, "r²SCAN": -1.37, "PBEsol": -1.04}, "parts_of_PBEsol's_change_eV": {"initial_state": -0.19, "final_state": -0.85}}, {"atom": "Hf49", "which": "bonded to the added H", "place": "0.8 Å into the orthorhombic Hf₀.₅Zr₀.₅O₂ from interface 1", "bonds_angstrom": {"O229": 1.995, "H262": 1.998, "O126": 2.053, "O132": 2.11, "O115": 2.16, "O205": 2.359, "O106": 2.7}, "iao_charge": 1.57}], "near_atoms_angstrom": {"H262": [0.0, 0.0, 0.0], "Hf49": [1.54, 1.27, -0.03], "Zr45": [-1.83, 0.38, -0.77], "O229": [0.73, 1.52, 1.78], "O115": [1.97, -0.1, -1.64], "O100": [-0.61, 0.5, -2.53], "O196": [1.08, -2.41, 0.58], "O127": [-1.81, -1.72, -1.24], "O126": [0.47, 2.62, -1.14], "O205": [2.72, -0.53, 0.93], "Si176": [-0.04, 0.65, 2.88], "Si159": [0.36, -2.15, 2.09], "O135": [-1.11, -2.4, 1.53], "O244": [-1.61, 0.42, 2.57], "O138": [0.64, -0.82, 2.94], "Hf50": [-0.66, -3.04, -0.39], "O225": [-2.25, 2.09, 0.76]}, "PBEsol's initial-state changes of the near atoms' lines, with no hole, eV": {"Hf49 4f": 0.24, "Zr45 3d": -0.19, "O229 1s": 0.26, "O115 1s": 0.15, "O100 1s": 0.13, "O196 1s": 0.17, "O127 1s": 0.23, "O126 1s": 0.07, "O205 1s": 0.01, "Si176 2p": 0.15, "Si159 2p": 0.07, "O135 1s": 0.12, "O244 1s": 0.2, "O138 1s": 0.13, "Hf50 4f": 0.01, "O225 1s": 0.17}}], "agreement_of_the_functionals_on_the_changes": {"margin": 0.1, "all methods": {"on_each_atom's_sign": {"agree": 7, "disagree": 0, "too_close_to_tell": 1}, "on_each_pair's_order": {"agree": 27, "disagree": 0, "too_close_to_tell": 1}}, "r²SCAN against HSE06": {"on_each_atom's_sign": {"agree": 7, "disagree": 0, "too_close_to_tell": 1}, "on_each_pair's_order": {"agree": 27, "disagree": 0, "too_close_to_tell": 1}, "mean_difference": 0.00875, "mean_absolute_difference_as_percent_of_the_mean_size": 7.3, "mean_absolute_difference_in_changes_between_atoms_as_percent_of_their_mean_size": 8.5}, "PBEsol against HSE06": {"on_each_atom's_sign": {"agree": 7, "disagree": 0}, "on_each_pair's_order": {"agree": 20, "disagree": 0, "too_close_to_tell": 1}, "mean_difference": -0.0214, "mean_absolute_difference_as_percent_of_the_mean_size": 17.2, "mean_absolute_difference_in_changes_between_atoms_as_percent_of_their_mean_size": 19.3}}, "median minutes for one hole on 32 CPUs, with each functional starting from the last one's orbitals": {"PBEsol": 7.2, "r²SCAN": 6.5, "HSE06": 40.1}, "run_times": ["single points of the ground state in VASP, in PBEsol, then r²SCAN, then HSE06, 4 runs (261 atoms): 3,556 to 8,917 s each on 32 vCPUs (AMD EPYC, Intel Xeon).", "single points with a core hole in VASP, in PBEsol, then r²SCAN, then HSE06, 24 runs (261 atoms): 2,377 to 7,202 s each on 32 vCPUs (AMD EPYC, Intel Xeon).", "single points with a core hole in VASP, in PBEsol, then r²SCAN (261 atoms): 1,490 s on 32 vCPUs (Intel Xeon)."]}